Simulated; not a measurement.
{"formula": "Ag2CrF5", "space_group": "Immm", "property": "refractive index and optical absorption", "method": {"name": "r²SCAN+U by independent particles, moved to HSE06's gap, without excitons, local fields, phonons or spin–orbit coupling", "program": "dft", "known_error": "We have no test on magnets, and in our tests on 54 other crystals with direct gaps over 1.2 eV, it missed the refractive index measured below the gap by 3% on average."}, "notes": ["In a magnet one shift for all transitions is crude, and those within an ion's own shell, which colour many such crystals, are missing.", "The onsets share the error of HSE06's gap. In our tests on 44 magnetic insulators of 3d metals, HSE06 missed the measured gap, mostly an edge of absorption, by 0.7 eV on average, and was usually too wide.", "The remaining notes are on the crystal's structure and ground state.", "In our tests on five chlorides and bromides, the gap in r²SCAN with a U was up to 1.5 eV too narrow. We have tested no fluoride, whose gap may be several eV too narrow.", "r²SCAN+U can choose the wrong magnetic order, or give one to a crystal that really has none."], "structure": {"cell": {"a": 3.854, "b": 5.616, "c": 10.031}, "sites": [["Ag", "4i", 0, 0, 0.3532], ["Cr", "2a", 0, 0, 0], ["F", "2b", 0, 0.5, 0.5], ["F", "8l", 0, 0.2393, 0.1342]], "relaxed_in": "r²SCAN+U (U = 1 eV on Cr)", "starting_structure": "a calculated one from the Alexandria database"}, "values": {"refractive_index_at_long_wavelengths": 1.68, "electronic_permittivity": 2.84, "refractive_index_at_589_nm": 1.71, "refractive_index_at_589_nm_by_polarisation": {"along a": 1.66, "along b": 1.71, "along c": 1.76}, "birefringence_at_long_wavelengths": 0.086, "birefringence_at_589_nm": 0.097, "abbe_number": 39, "onset_of_direct_absorption_at_1_per_μm_eV": 4.43, "onset_above_band_gap_eV": 1.01, "onset_of_direct_absorption_at_10_per_μm_eV": 5.27, "direct_absorption_at_589_nm_per_μm": 0, "efficiency_of_an_ideal_solar_cell_0.5_μm_thick_by_direct_absorption_percent": 0.1}, "ground_state": {"method": "r²SCAN+U", "program": "dft", "energy_above_hull_meV_per_atom": 0, "magnetic_order": "antiferromagnetic"}, "notes_on_the_results": {"notes": ["Every transition is moved up by 1.52 eV, which makes the least direct gap 3.42 eV, as in HSE06. That is also its band gap.", "The transition across r²SCAN+U's least direct gap is forbidden or nearly so: its Kane energy 2|p|²/m is under 0.01 eV. No transition at that point up to 3.0 eV higher has a mean Kane energy of 1 eV.", "Direct absorption that is under 1 per μm, but can still matter in a thick piece, begins at the least direct gap of 3.42 eV.", "Some polarisation reaches 1 per μm at 4.32 eV, and at 4.53 eV all of them do, a spread of 0.21 eV. By axis, it is first reached at 4.53 eV along a, 4.32 eV along b and 4.43 eV along c.", "Up to 10 eV, the mean ε₂, smoothed, has peaks of 1.3 at 6.4 eV and 1.3 at 7.0 eV.", "The remaining notes are on the crystal's structure and ground state.", "The crystal's relaxation began in space group C2/c with 16 atoms in the primitive cell, and ended within 0.03 Å of the higher symmetry of space group Immm."]}, "run_times": {"this_property": ["HSE06 single point with band energies (16 atoms, 30 k-points, bands at 5 k-points, spin-polarised): 42 s on 16 vCPUs (AMD EPYC).", "r²SCAN+U single point with independent-particle optics, 2 runs (16 atoms, 200 k-points, spin-polarised): 55 s (1 k-point for the optics, 33 empty bands) and 20 min (58 empty bands) on 16 vCPUs (AMD EPYC).", "Together these used 5.7 vCPU-hours."]}}